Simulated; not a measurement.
{"formula": "Na4AlSbO6", "space_group": "C2", "property": "Mössbauer parameters", "of": {"nucleus": "121Sb"}, "method": {"name": "r²SCAN", "program": "dft", "known_error": "In our tests its isomer shifts missed 16 measured ones by 0.5 mm/s on average, and its quadrupole couplings missed 83 measured ones of various elements, three of them Sb's, by 10% in the median."}, "notes": ["The parameters are for atoms at rest. Velocities are for the γ ray of 37.13 keV. The coupling is eQVzz, for the ground level's tabulated quadrupole moment Q of −543 mb (Stone, IAEA, INDC(NDS)-0833, 2021).", "The isomer shift is against InSb, from the density at the nucleus by a straight line that is fitted to the measured shifts of 16 sites. In our tests that line put InSb itself at +0.47 mm/s, and not at zero. How well it ranks similar crystals hasn't been tested.", "Spin–orbit coupling is left out, which can move the gradients at and beside Sb. In our tests it moved some heavy elements' by next to nothing, and Bi's in Bi₂Se₃ by over half.", "The remaining notes are on the crystal's structure and ground state.", "The gap in r²SCAN is typically 20 to 30% too narrow, by our tests."], "values": {"sites": {"Sb": {"isomer_shift_mm_per_s": 7.58, "quadrupole_coupling_mm_per_s": -1.2, "Vzz_1e21_V_per_m2": 2.74, "asymmetry": 0.43, "Vzz_axis": "at 55° to its shortest bond (to O)"}}}, "structure": {"cell": {"a": 5.307, "b": 9.189, "c": 5.678, "beta": 108.54}, "sites": [["Na", "2a", 0, 0, 0], ["Na", "2a", 0, 0.3141, 0], ["Na", "2a", 0, 0.6641, 0], ["Na", "2b", 0, 0.1578, 0.5], ["Al", "2b", 0, 0.8256, 0.5], ["Sb", "2b", 0, 0.4907, 0.5], ["O", "4c", 0.1936, 0.6609, 0.7031], ["O", "4c", 0.238, 0.8444, 0.2972], ["O", "4c", 0.2471, 0.4685, 0.2968]], "relaxed_in": "r²SCAN", "starting_structure": "a calculated one from the Open Quantum Materials Database"}, "ground_state": {"method": "r²SCAN", "program": "dft", "energy_above_hull_meV_per_atom": 20, "magnetic_order": "none"}, "notes_on_the_results": {"notes": ["By Löwdin's projections, Sb's valence shell holds 1.01 s and 1.85 p electrons, of which the p orbital along the axis of Vzz holds 0.63 electrons, and the two across it 0.61 each on average. These counts move charge from anions to cations, so they compare only between sites with like neighbours, and to about 0.03 electron. In our tests an imbalance of under 0.2 electron followed the gradient poorly. In a few test crystals an s electron was worth about −19 mm/s of shift, and a p electron +1."]}, "run_times": {"this_property": ["r²SCAN single point with electric field gradients (12 atoms, 294 k-points): 29 s on 4 vCPUs (Intel Xeon).", "r²SCAN single point (12 atoms, 294 k-points): 30 s on 4 vCPUs (Intel Xeon).", "Together these used 3.9 vCPU-minutes."]}}